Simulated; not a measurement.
{"formula": "V4AlC2S", "space_group": "P-6m2", "property": "plasma frequency and Fermi velocity", "method": {"name": "r²SCAN", "program": "The DFT code and BoltzTraP2 26.3.1", "known_error": "In our tests on 28 metals, its plasma frequencies missed the measured ones by 13% in the median and were mostly too high, most of all in the magnets Fe and FeSn, at 1.7 and 2.6 times the measured."}, "notes": ["BoltzTraP2 interpolated the bands from 208 irreducible k-points. The sums over the Fermi surface are at 300 K, without spin–orbit coupling. The plasma frequency is Drude's, unscreened. All electrons are taken to have one mean free path λ, which isn't calculated. Correlations that make electrons heavier are left out."], "values": {"plasma_frequency_eV": 3.81, "rms_fermi_velocity_1e5_m_per_s": 3.03, "resistivity_times_mean_free_path_1e-16_ohm_m2": 11.7, "lowest_plasma_frequency_eV": 1.98, "highest_plasma_frequency_eV": 4.46, "resistivity_times_mean_free_path_along_best_axis_1e-16_ohm_m2": 8.61, "resistivity_times_mean_free_path_along_worst_axis_1e-16_ohm_m2": 41.8}, "structure": {"cell": {"a": 3, "c": 11.855}, "sites": [["V", "2g", 0, 0, 0.3612], ["V", "2h", "1/3", "2/3", 0.1807], ["Al", "1a", 0, 0, 0], ["C", "2i", "2/3", "1/3", 0.2668], ["S", "1d", "1/3", "2/3", 0.5]], "relaxed_in": "r²SCAN", "starting_structure": "a calculated one from the Open Quantum Materials Database"}, "ground_state": {"method": "r²SCAN", "program": "dft", "energy_above_hull_meV_per_atom": 94, "magnetic_order": "none"}, "notes_on_the_results": {"notes": ["The plasma frequency is 4.46 eV in the ab plane and 1.98 along c, with a root mean square of 3.81. On their own k-mesh, these sums have 0.70 states per eV and atom at the Fermi level.", "The resistivity times λ is 8.61 × 10⁻¹⁶ Ω m² in the ab plane and 41.8 along c, with a harmonic mean of 11.7."]}, "run_times": {"this_property": ["r²SCAN single point with band energies, 2 runs (8 atoms, 676 k-points): 14 s (bands at 81 k-points) and 18 s (bands at 208 k-points) on 4 vCPUs (AMD EPYC).", "r²SCAN single point with band energies (8 atoms, 676 k-points, bands at 320 k-points): 18 s on 16 vCPUs (Intel Xeon).", "BoltzTraP2, band interpolation and Boltzmann transport, 2 runs (8 atoms, 5 bands): 3 s (81 irreducible k-points) and 3 s (208 irreducible k-points) on 4 vCPUs (AMD EPYC).", "Together these used 7.3 vCPU-minutes."]}}